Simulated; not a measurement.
{"film": "Ni2Al3", "face": "Ni₂Al₃(10-11)", "precursor": "Ni(CH2CHCH2)Cp", "co_reactants": ["AlH(CH3)2"], "abbreviations": {"CpH": "cyclopentadiene, C5H6", "Cp": "cyclopentadienyl, C5H5"}, "about": "A calculated cycle of thermal atomic layer deposition (ALD), in growth on one face of the film itself, so it says nothing of nucleation on another material. Its values are calculated, and use a measurement only where they say so. The precursor and the process may never have been tried, and volatility wasn't calculated. * marks an adsorbed species, (g) a gas and (s) a solid. Formulas show which atoms are joined, and no multiple bonds.", "caveat": "In rev-vdW-DF2's tests of this slab with Cl, CO and an adatom, a finer k-mesh than the energies' moved an energy of adsorption by up to 0.01 eV (0.9%), a wider cell (where the site was the same) by 0.01 eV (0.9%), and more held layers by 0.04 eV (2.9%), where the percentages are of those energies' mean size.", "series": ["Thermal ALD on Ni₂Al₃(10-11) with AlH(CH3)2, in which the metal's precursor changes", "Thermal ALD on Ni₂Al₃(10-11) from Ni(CH2CHCH2)Cp, in which the co-reactant changes", "Thermal ALD from Ni(CH2CHCH2)Cp and AlH(CH3)2, in which the film or its face changes"], "conditions": "Single AlH(CH3)2 units are in equilibrium with larger molecules, which are taken to land as such units with no barrier.", "method": {"slab": "The slab was cut from the crystal at rev-vdW-DF2's lattice (a = 4.023, c = 4.895 Å), and is 8.5 Å thick, with its lowest 56% of atoms held and Al outermost. In rev-vdW-DF2 it had the lowest surface energy of 27 endings of 9 low-index faces that aren't polar, each in its smallest cell, at chemical potentials midway between those of the film's equilibria with its two neighbouring solids.", "dft": "Plane-wave PAW DFT in our DFT code. Each adsorbed fragment and each step was calculated alone on a slab about 11 to 14 Å wide. Learned potentials proposed poses and paths, and rev-vdW-DF2 gave the structures and the adsorbates' harmonic vibrations. r²SCAN+rVV10, optB88-vdW and RPBE are single points on those. optB88-vdW is close kin to rev-vdW-DF2, so their agreement shows little. RPBE has no dispersion, and can leave a molecule unbound on those structures, which acts as a false barrier to its landing, so its kinetics means little for bulky precursors.", "network": "The steps were listed by rule: the loss of each ligand, the scissions of small fragments, chosen transfers of H and of ligands, and the ways to volatile products. A step outside that list may be faster. A metal complex or silane that any of our cycles doses is taken only in the pose in which it lands, even where a step makes it on the face. Some have a form that is lower by 0.2 to about 2 eV, so such a step can be far too slow. A larger ligand breaks down only by the one or two routes that a rough search with the learned potential PET-MAD found easiest, and takes H in one order. That choice matters: for one Ru precursor, adding other cycles' carbon fragments cut the growth 7 to 600 times, and the precursor's own deposition thousands of times. The co-reactant by itself runs on all this cycle's steps, which depend on the precursor's ligands, so its own deposit, and whether growth counts as self-limited, can differ greatly between cycles on one face.", "rates": "Harmonic transition-state theory, on the adsorbates' own modes less a saddle's lowest, with those under 50 cm⁻¹ raised to that, and ideal gases with their full entropy. There's no tunnelling, and equivalent paths count once. Diffusion and a molecule's landing in its adsorbed state are assumed to have no barrier. An atom joins or leaves a solid, with no barrier, as a bare adatom. On a flat face a lone one usually lies well above the solid, so the last ligand may leave more easily at a real step or island. A metal atom can also do so with one of the face's O, as at a kink, and in a further run with one halogen. Either can give etching, which may or may not be real. Where DFT's layers of a compound film's own elements, or of Al or Zn, gather into islands, atoms also pass straight between those and the solids, which can speed etching as well as growth, though a step's values are a lone adatom's. Other atoms first have to leave theirs.", "simulation": "Our own mean-field rate equations, with 15 sites a nm² and nothing fitted to measurements, ran from the clean face for up to 100 cycles. Residues can go on building up for thousands, so even a growth that isn't marked as still changing may later fall, or stop. By-products never return, one with a metal, Si or B but no C or H leaves no faster than its vapour pressure in that functional allows (where it isn't also a reactant, and the calculated solids and 100 Pa of O2 can make it up; RPBE's is often many powers of ten above the others', and can give false etching), and the face keeps its structure. In a cycle, residues stay on top and block the face, and a solid that their chemical potentials favour is only noted. The precursor was also run by itself, on the steps that all its cycles on this face share, and once more with its metal's carbides, nitrides, oxides and phosphides free to grow and one atomic layer of the film within reach. Any carbon of its own can also become graphite, with no barrier, in a third such run, and in no other. In those three its own O, and its N except on a nitride, are crowded as its other fragments are. No other solid has a surface of its own, so the model can miss the growth of an oxide that ends a real window. The cycles ended sooner only where they repeated exactly, or were very slow to integrate. Any others are marked as still changing if their deposit varied by over 5% plus 0.005 atoms a nm² in the last 30, unless they swing. A swing's mean can depend on the time steps. The metal and each calculated compound of the film's two elements can grow, with no barrier to nucleation or to mixing, though a bare metal atom reaches a compound only through its pure solid, and one atomic layer of the earlier film can react in each cycle, or in the whole of a reactant's run by itself. Many windows rest on that depth. Bare foreign adatoms that are under 1e-20 a site name no solid, unless the face also holds islands of them, or bare carbon chains.", "crowding": "A fragment's binding weakens as in DFT's layers of it, or of one with the same two or more atoms other than H, and steeply beyond the densest, which a small cell can make too sharp for a large ligand. Any other, and NH3, is raised by the layer's spreading pressure times its van der Waals footprint, and if it's volatile by at most its binding. Any attraction in DFT's layers is left out, unless single atoms gather into islands. A gas with a calculated vapour pressure counts as volatile above 1e-4 Pa, a sharp switch that can itself start or stop the growth. Only this cycle's own layers lend their curves, so another cycle on this face may crowd the same fragment differently. A molecule that may lie on top of the layer takes almost no room, so one that evaporates slowly can pile up past a layer. A metal complex's saddle is raised as its reactants are, and any other by the mean of its two sides. There are no hydrogen bonds between unlike species, so NH3 and H2O are hindered too much. In 5678 of our rev-vdW-DF2 calculations of a fragment or a saddle in a layer of another, made after this rule was chosen, the mean rise was 0.52 eV, and 0.80 eV by this rule, whose mean error was 0.50 eV (77% of the rises' mean size). 40% of those layers were of O, CO, Cl or F, and 75% on pure metals. A full layer can jam, since a step's products need their whole size in it, which can give a false lack of growth. Growth can be very sensitive to those sizes: making one residue 7% smaller cut one cycle's a hundredfold, and giving fragments that differ only in H their own sizes, in place of one, moved some onsets by over 200 K, in several functionals alike. The model also assumes that H crowds only H, that bare metal atoms crowd only each other, that a co-reactant's own O, N, halogen, Si, B, Al or Zn species crowd only each other (but for O beside a halide or oxide precursor), and that all the rest crowd each other. In DFT's layers those groups do crowd each other. The assumption stands in for a real layer's defects and for reactions on top of it, so the groups' amounts can add up to more than a real face holds. One further run has a single group. Where a layer was calculated in two cells, and its lone fragment binds more strongly in the wider one than in the narrower, that gain is left out, as is any smaller repulsion."}, "checks_against_measurements": ["This model missed our pass mark against published processes (70% of each outcome right, and temperatures within 50 K, better than guessing their median and 75% in order). So did an earlier version, whose cases guided its changes. It ran at its own doses, on flat faces, and is fitted to no case, but wasn't built blind to any. Growth counted, self-limited or not, at any temperature that the paper tried, unless one foreign solid stayed favoured. The figures are rev-vdW-DF2's. Its new cases are too few for a pass. Of 6 processes that grew the metal, it grew it in 3, but all of those are just old cases with one more dose. In 6 that grew an oxide or a nitride, it grew no metal, but nothing else either. For 7 precursors, its temperatures of decomposition were a mean 219 K from the published ones (42% of the absolute temperature; +162 K with its sign), or 120 K (23%; +40 K) if their carbon can become graphite, against 85 K for guessing their median. Many of the published ones are only upper bounds, and one is disputed. On the old cases, which are no test of the changes, it grew the metal in 19 of the 24 that did (RPBE in 4, and rev-vdW-DF2 in 2 if every adsorbate crowds every other), and wrongly in 3 of the 11 that didn't. It was off by 78 K (16%; +58 K) in 18 lowest reported temperatures of growth, against 47 K for guessing, and by 267 K (50%; +255 K) in 8 of decomposition, or 126 K (24%; +37 K) with graphite, against 86 K. Temperatures outside 50 to 650 °C count as those ends, and without graphite 9 of the 15 precursors didn't decompose below 650 °C. Most of the processes that grew the metal burn the ligands of Ru, Rh or Ir, and none confirms the model's growth from a chloride, or of a silicide or an aluminide.", "The model also missed our pass mark on published processes for Co, Cu, Ni, Pt, W and four nitrides, with no silicide or aluminide among them. They were listed beforehand, but the model was then changed after runs on closely related cycles, and a few weren't calculated. In rev-vdW-DF2 it grew the metal in 13 of 15 that did (7 if every adsorbate crowds every other, and 4 in RPBE), though two of those were only a Cu precursor's own decomposition. The count stayed at 13 until more of nitrogen's steps were added, which made it 14, but that came after these results had been seen, so the gain is no test. It grew the metal in just 2 of 12 more that had been set aside as poorer tests. It grew a conducting nitride in 2 of 10 that did, and only from 450 °C. Of 28 that gave an oxide, another nitride or nothing, it wrongly grew the conductor in 11 (4 with that crowding), and nothing in 14. With O₂ or O₃ as the only co-reactant, all 12 processes of Co, Cu, Ni and W really gave oxides, but it gave the metal in 7. It was off by a mean 122 K (23% of the absolute temperature; +89 K with its sign) in 11 lowest reported temperatures of growth, most of all on the nitrides, against 79 K for guessing their median. In 11 temperatures of decomposition, many only bounds and none on Cu or Ni, it was off by 264 K (51%; +264 K), or 135 K (26%; +84 K) with graphite, against 66 K. Those figures count as 650 °C the 2 that didn't grow below that, and the 7 that didn't decompose (1 with graphite).", "Against the tabulated enthalpies of 26 whole reactions of 12 precursors (halides, carbonyls and RuO₄), for each molecule of precursor, the mean absolute error was 1.57 eV (47% of the mean size) in rev-vdW-DF2, 1.59 (47%) in r²SCAN+rVV10, 1.94 (57%) in optB88-vdW and 1.76 (52%) in RPBE. Every one was too far uphill in every method, so the methods' spread doesn't show this error. VASP repeated three of them in all but RPBE, and was a further 0.05 to 0.36 eV uphill (2% to 13% of the error). In rev-vdW-DF2, 93 differences between them of over 0.3 eV (5.1 on average) were 15% off, and 95% had the right sign. So rev-vdW-DF2 missed our pass mark (0.5 eV and 15%). For 3 that burn two precursors' ligands, the mean absolute error was 5.53 eV (8.9% of the mean size) in rev-vdW-DF2, 4.46 (7.1%) in r²SCAN+rVV10, 5.67 (9.1%) in optB88-vdW and 4.88 (7.8%) in RPBE. So rev-vdW-DF2 missed our pass mark (the same).", "Against 15 barriers of small molecules on Ru, Rh, Ir and NiAl, derived from measurements (three are those of functionals that match molecular beams, one of them RPBE), the mean absolute error was 0.41 eV (46% of the mean size) in rev-vdW-DF2, 0.50 (55%) in r²SCAN+rVV10, 0.35 (39%) in optB88-vdW and 0.16 (18%) in RPBE. On average rev-vdW-DF2 put the 7 from the gas 0.56 eV (77%) too low, the 5 splittings on the surface 0.29 eV (31%) too low and the 3 recombinations 0.28 eV (22%) too high. In rev-vdW-DF2, 29 differences between them of over 0.2 eV (0.87 on average) were 58% off, and 86% had the right sign. So rev-vdW-DF2 missed our pass mark (0.2 eV and 25%, with differences under 50% off and 85% right in sign). RPBE met it. Trends between faces are barely tested. No measured case had a halogen, a precursor or a large ligand, or was on Mo or a silicide.", "Against 9 binding energies of H, O and small molecules on Ru, Rh and Ir, derived from measurements, the mean absolute error was 0.33 eV (29% of the mean size) in rev-vdW-DF2, 0.49 (43%) in r²SCAN+rVV10, 0.33 (29%) in optB88-vdW and 0.29 (25%) in RPBE. In rev-vdW-DF2, all of them were too strong. RPBE's error is mostly that of NH₃ and two alkanes, which it binds too weakly or not at all. So rev-vdW-DF2 missed our pass mark (0.2 eV and 25%, with differences under 50% off and 85% right in sign). Trends between faces are barely tested. No measured case had a halogen, a precursor or a large ligand, or was on Mo or a compound."], "this_network": {"fragments": 69, "steps": {"with a saddle": 98, "with no saddle on their lowest proposed path": 1, "with an estimated top": 3}, "layers": 12}, "how_steps_are_given": "All are for the bare face, and count from reactants that lie apart, so crowding changes them. A rate is the constant times each reactant's coverage, and a landing's is for one site at its dose's pressure. The bonds and the prefactor are rev-vdW-DF2's, and the prefactor goes with the electronic barrier at 300 °C. The lists of fastest steps rank only scissions, chosen transfers and desorption, and not additions or most other reverse steps, which may be faster.", "cycle": {"simulation": "rev-vdW-DF2's at 400 °C", "outcome": "the cycles deposit an excess of the co-reactant's metal, with solid C favoured; the co-reactant by itself, from the clean face, goes on depositing its own metal", "route": "A closed route for one unit of film, which doesn't run at any useful rate. It's pieced together from the commonest steps in any of that simulation's cycles, with a preference for taking up a co-reactant and for ordinary by-products.", "net": {"reaction": "2 Ni(CH2CHCH2)Cp(g) + 17/2 [AlH(CH3)2]2(g) → Ni2Al3(s) + 2 Al(CH2CHCH2)(CH3)2(g) + 2 AlCp(g) + 10 Al(CH3)3(g) + 17/2 H2(g)", "electronic energy, and free energy at 200, 300 and 400 °C with each gas at 1 bar, in eV": {"rev-vdW-DF2": [2.71, -6.02, -7.69, -9.36], "r²SCAN+rVV10": [3.95, -4.78, -6.45, -8.12], "optB88-vdW": [3.32, -5.41, -7.08, -8.75], "RPBE": [2.02, -6.71, -8.38, -10.06]}, "agreement": "The functionals agree on the sign at 300 °C, where they differ by up to 1.93 eV, or 26% of its mean size.", "by_other_methods": {"about": "Enthalpy at 298 K, partly from measurement. The gases and the solid's free atoms are in each method, in Gaussians, with rev-vdW-DF2's vibrations. It has no spin–orbit coupling, whose lowering of a heavy atom would put deposition further downhill. No rate or simulation uses it. Against the tabulated enthalpies of 12 reductions of gaseous halides and oxides by H₂, the mean absolute error was 0.46 eV (20% of the mean size) in ωB97M-V, 0.55 (23%) in ωB97M(2) and 0.35 (15%) in CCSD(T). So ωB97M-V missed our pass mark (0.5 eV and 15%). On the 26 reactions by which the slabs' methods were checked, the mean absolute error was 0.72 eV (21% of the mean size) in ωB97M-V, 0.85 (25%) in ωB97M(2) and 0.32 (9.4%) in CCSD(T). On the 3 that burn ligands, the mean absolute error was 1.68 eV (2.7% of the mean size) in ωB97M-V, 1.68 (2.7%) in ωB97M(2) and 0.32 (2.1%) in CCSD(T) (on the 1 that gave a value). No scored case had Rh or Ir. The double hybrid ωB97M(2) can break down on Ni and Co complexes: it gives 4.0 eV for Ni(CO)4 → Ni + 4 CO, over twice CCSD(T)'s 1.9. No scored case had Co.", "enthalpy_at_25_°C_eV": {"CCSD(T)": 3.63, "ωB97M-V": 1.01, "ωB97M(2)": 5.25}}}, "doses": [{"dose": "Ni(CH2CHCH2)Cp", "sum": "2 Ni(CH2CHCH2)Cp(g) + 4 Al(CH3)* + 3 Al* → Ni2Al3(s) + 2 Al(CH2CHCH2)(CH3)2(g) + 2 AlCp(g)", "steps": [{"step": "Ni(CH2CHCH2)Cp(g) → Ni(CH2CHCH2)(Cp)*", "times": "2", "rev-vdW-DF2": [-1.16, 0.0, 3.8, 3.8, 3.7], "r²SCAN+rVV10": [-1.26, 0.0, 3.8, 3.8, 3.7], "optB88-vdW": [-1.27, 0.0, 3.8, 3.8, 3.7], "RPBE": [-0.37, 0.0, 3.1, 2.6, 2.2]}, {"step": "Ni(CH2CHCH2)(Cp)* → Ni(Cp)* + CH2CHCH2*", "times": "2", "rev-vdW-DF2": [-3.51, 0.29, 9.8, 10.3, 10.7], "r²SCAN+rVV10": [-3.61, 0.4, 8.7, 9.4, 9.9], "optB88-vdW": [-3.54, 0.31, 9.6, 10.2, 10.6], "RPBE": [-3.1, 0.65, 6.0, 7.2, 8.0], "bonds_at_the_saddle": "Ni–C 2.21 Å", "log10_prefactor": 12.9}, {"step": "Ni(Cp)* → Ni* + (Cp)*", "times": "2", "rev-vdW-DF2": [0.71, 1.43, -2.2, 0.2, 2.0], "r²SCAN+rVV10": [1.11, 1.73, -5.3, -2.4, -0.2], "optB88-vdW": [0.59, 1.36, -1.5, 0.8, 2.5], "RPBE": [0.89, 1.75, -5.6, -2.6, -0.4], "bonds_at_the_saddle": "Ni–C 2.28 Å", "log10_prefactor": 12.8}, {"step": "Al(CH3)* → Al* + CH3*", "times": "4", "rev-vdW-DF2": [-0.22, 0.72, 4.6, 5.9, 6.8], "r²SCAN+rVV10": [-0.18, 0.81, 3.6, 5.1, 6.1], "optB88-vdW": [-0.22, 0.76, 4.2, 5.5, 6.5], "RPBE": [-0.11, 0.93, 2.4, 4.0, 5.2], "bonds_at_the_saddle": "Al–C 2.46 Å", "log10_prefactor": 12.2}, {"step": "Al* + (Cp)* → Al(Cp)*", "times": "2", "rev-vdW-DF2": [0.81, 2.4, 4.5, 5.9], "r²SCAN+rVV10": [0.78, 2.4, 4.4, 5.8], "optB88-vdW": [0.85, 1.06, 2.3, 4.3, 5.8], "RPBE": [0.25, 0.9, 4.0, 5.7, 7.0], "bonds_at_the_saddle": "Al–C 2.46 Å", "log10_prefactor": 13.7}, {"step": "Al(Cp)* → AlCp(g)", "times": "2", "rev-vdW-DF2": [1.69, 1.69, -1.4, 1.5, 3.6], "r²SCAN+rVV10": [1.94, 1.94, -4.0, -0.6, 1.7], "optB88-vdW": [1.69, 1.69, -1.4, 1.6, 3.6], "RPBE": [1.34, 1.34, 2.4, 4.6, 6.2], "log10_prefactor": 16.4}, {"step": "Al* + CH2CHCH2* → Al(CH2CHCH2)*", "times": "2", "rev-vdW-DF2": [0.68, -0.8, 1.6, 3.3], "r²SCAN+rVV10": [0.66, 1.48, -2.9, -0.1, 1.8], "optB88-vdW": [0.7, 1.3, -0.9, 1.5, 3.2], "RPBE": [0.65, 1.39, -1.9, 0.7, 2.5], "bonds_at_the_saddle": "Al–C 3.66 Å", "log10_prefactor": 12.9}, {"step": "Al(CH2CHCH2)* + CH3* → Al(CH2CHCH2)(CH3)*", "times": "2", "rev-vdW-DF2": [0.2, 0.86, 2.9, 4.4, 5.5], "r²SCAN+rVV10": [0.11, 0.96, 1.8, 3.5, 4.8], "optB88-vdW": [0.23, 0.85, 3.0, 4.5, 5.6], "RPBE": [0.26, 0.98, 1.5, 3.3, 4.5], "bonds_at_the_saddle": "Al–C 2.78 Å", "log10_prefactor": 11.9}, {"step": "Al(CH2CHCH2)(CH3)* + CH3* → Al(CH2CHCH2)(CH3)2*", "times": "2", "rev-vdW-DF2": [0.33, 4.6, 5.8, 6.7], "r²SCAN+rVV10": [0.35, 0.69, 4.4, 5.7, 6.6], "optB88-vdW": [0.32, 0.7, 4.2, 5.5, 6.5], "RPBE": [0.43, 0.84, 2.8, 4.4, 5.5], "bonds_at_the_saddle": "Al–C 2.55 Å", "log10_prefactor": 11.7}, {"step": "Al(CH2CHCH2)(CH3)2* → Al(CH2CHCH2)(CH3)2(g)", "times": "2", "rev-vdW-DF2": [2.23, 2.23, -4.7, -0.6, 2.3], "r²SCAN+rVV10": [2.38, 2.38, -6.3, -1.9, 1.2], "optB88-vdW": [2.28, 2.28, -5.2, -1.0, 1.9], "RPBE": [1.09, 1.09, 7.4, 9.4, 10.8], "log10_prefactor": 19.0}, {"step": "Ni* → Ni(s)", "times": "2", "reaction_energy_eV": {"rev-vdW-DF2": 0.06, "r²SCAN+rVV10": -0.2, "optB88-vdW": 0.13, "RPBE": 0.2}}, {"step": "3/4 Ni(s) + Al* → 1/4 Ni3Al4(s)", "times": "8/3", "reaction_energy_eV": {"rev-vdW-DF2": -1.03, "r²SCAN+rVV10": -1.13, "optB88-vdW": -0.97, "RPBE": -0.96}}, {"step": "2 Ni3Al4(s) + Al* → 3 Ni2Al3(s)", "times": "1/3", "reaction_energy_eV": {"rev-vdW-DF2": -0.41, "r²SCAN+rVV10": -0.43, "optB88-vdW": -0.48, "RPBE": -0.31}}]}, {"dose": "AlH(CH3)2", "sum": "17/2 [AlH(CH3)2]2(g) → 10 Al(CH3)3(g) + 4 Al(CH3)* + 3 Al* + 17/2 H2(g)", "steps": [{"step": "[AlH(CH3)2]2(g) → 2 AlH(CH3)2*", "times": "17/2", "rev-vdW-DF2": [-2.11, 0.0, 4.8, 4.4, 2.9], "r²SCAN+rVV10": [-2.14, 0.0, 4.9, 4.8, 4.2], "optB88-vdW": [-2.23, 0.0, 4.8, 4.5, 3.1], "RPBE": [-1.3, 0.0, 4.7, 3.1, 1.5]}, {"step": "AlH(CH3)2* → Al(CH3)2* + H*", "times": "10", "rev-vdW-DF2": [0.05, 0.56, 6.3, 7.3, 8.0], "r²SCAN+rVV10": [-0.09, 0.51, 6.9, 7.8, 8.4], "optB88-vdW": [0.12, 0.64, 5.6, 6.7, 7.5], "RPBE": [0.13, 5.1, 6.4, 7.2], "bonds_at_the_saddle": "Al–H 2.76 Å", "log10_prefactor": 12.3}, {"step": "AlH(CH3)2* → AlH(CH3)* + CH3*", "times": "7", "rev-vdW-DF2": [-0.46, 0.18, 10.0, 10.4, 10.6], "r²SCAN+rVV10": [-0.53, 0.09, 11.1, 11.2, 11.3], "optB88-vdW": [-0.41, 0.27, 9.1, 9.6, 10.0], "RPBE": [-0.5, 0.31, 8.7, 9.2, 9.6], "bonds_at_the_saddle": "Al–C 2.40 Å", "log10_prefactor": 12.0}, {"step": "AlH(CH3)* → Al(CH3)* + H*", "times": "4", "rev-vdW-DF2": [-0.14, 0.25, 10.6, 11.1, 11.4], "r²SCAN+rVV10": [-0.17, 0.27, 10.4, 10.9, 11.2], "optB88-vdW": [-0.17, 0.23, 10.8, 11.2, 11.5], "RPBE": [-0.13, 0.27, 10.4, 10.9, 11.2], "bonds_at_the_saddle": "Al–H 3.01 Å", "log10_prefactor": 13.3}, {"step": "AlH(CH3)* → AlH* + CH3*", "times": "3", "rev-vdW-DF2": [-0.13, 0.57, 6.3, 7.3, 8.0], "r²SCAN+rVV10": [-0.16, 0.56, 6.4, 7.4, 8.1], "optB88-vdW": [-0.17, 0.57, 6.3, 7.3, 8.0], "RPBE": [-0.02, 0.74, 4.5, 5.8, 6.7], "bonds_at_the_saddle": "Al–C 2.46 Å", "log10_prefactor": 12.3}, {"step": "Al(CH3)2* + CH3* → Al(CH3)3*", "times": "10", "rev-vdW-DF2": [0.58, 0.58, 6.3, 7.4, 8.2], "r²SCAN+rVV10": [0.64, 0.66, 5.4, 6.6, 7.5], "optB88-vdW": [0.58, 0.58, 6.4, 7.5, 8.2], "RPBE": [0.65, 0.65, 5.6, 6.8, 7.6], "bonds_at_the_saddle": "Al–C 2.43 Å", "log10_prefactor": 12.5}, {"step": "Al(CH3)3* → Al(CH3)3(g)", "times": "10", "rev-vdW-DF2": [1.17, 1.17, 5.8, 7.8, 9.2], "r²SCAN+rVV10": [1.32, 1.32, 4.2, 6.5, 8.1], "optB88-vdW": [1.18, 1.18, 5.7, 7.8, 9.2], "RPBE": [0.38, 0.38, 13.0, 13.1, 13.1], "log10_prefactor": 18.1}, {"step": "AlH* → Al* + H*", "times": "3", "rev-vdW-DF2": [-0.22, 0.48, 8.2, 9.0, 9.6], "r²SCAN+rVV10": [-0.19, 0.62, 6.6, 7.8, 8.5], "optB88-vdW": [-0.22, 0.5, 7.9, 8.8, 9.5], "RPBE": [-0.22, 0.53, 7.6, 8.6, 9.2], "bonds_at_the_saddle": "Al–H 2.78 Å", "log10_prefactor": 13.2}, {"step": "2 H* → H2*", "times": "17/2", "rev-vdW-DF2": [0.8, 2.4, 4.2, 5.6], "r²SCAN+rVV10": [0.92, 1.19, 0.9, 3.0, 4.5], "optB88-vdW": [0.87, 1.13, 1.5, 3.5, 5.0], "RPBE": [0.73, 2.3, 4.2, 5.6], "bonds_at_the_saddle": "H–H 0.92 Å", "log10_prefactor": 13.4}, {"step": "H2* → H2(g)", "times": "17/2", "rev-vdW-DF2": [0.05, 0.05, 11.5, 11.4, 11.3], "r²SCAN+rVV10": [0.05, 0.05, 11.5, 11.4, 11.3], "optB88-vdW": [0.06, 0.06, 11.3, 11.3, 11.2], "RPBE": [-0.01, 0.0, 12.1, 11.9, 11.8], "log10_prefactor": 11.8}]}]}, "competing_reactions": {"fastest_steps_of_each_reactant_and_ligand": {"Ni(CH2CHCH2)(Cp)*": [{"step": "Ni(CH2CHCH2)(Cp)* → Ni(cyclo[CCHCHCHCH])(CH2CHCH2)* + H*", "note": "Its top isn't a converged saddle, but is held where a learned potential's was.", "rev-vdW-DF2": [-2.56, 0.03, 12.1, 12.1, 12.1], "r²SCAN+rVV10": [-2.62, 0.09, 11.5, 11.6, 11.7], "optB88-vdW": [-2.61, 0.02, 12.1, 12.2, 12.2], "RPBE": [-1.93, 0.24, 9.9, 10.3, 10.6], "log10_prefactor": 12.4}, {"step": "Ni(CH2CHCH2)(Cp)* → Ni(Cp)* + CH2CHCH2*", "values": "as above"}, {"step": "Ni(CH2CHCH2)(Cp)* → Ni(CH2CHCH)(Cp)* + H*", "rev-vdW-DF2": [-2.32, 0.53, 8.1, 9.0, 9.6], "r²SCAN+rVV10": [-2.32, 0.6, 7.4, 8.4, 9.1], "optB88-vdW": [-2.44, 0.56, 7.8, 8.7, 9.4], "RPBE": [-1.79, 0.62, 7.2, 8.3, 9.0], "bonds_at_the_saddle": "C–H 1.65 Å", "log10_prefactor": 13.7}, {"step": "Ni(CH2CHCH2)(Cp)* → Ni(CH2CHCH2)Cp(g)", "rev-vdW-DF2": [1.16, 1.16, 5.3, 7.4, 8.8], "r²SCAN+rVV10": [1.26, 1.26, 4.2, 6.4, 8.0], "optB88-vdW": [1.27, 1.27, 4.2, 6.4, 8.0], "RPBE": [0.37, 0.37, 13.0, 13.1, 13.1], "log10_prefactor": 17.6}], "AlH(CH3)2*": [{"step": "AlH(CH3)2* → AlH(CH3)* + CH3*", "values": "as above"}, {"step": "AlH(CH3)2* → Al(CH3)2* + H*", "values": "as above"}, {"step": "AlH(CH3)2* → AlH(CH3)2(g)", "rev-vdW-DF2": [1.83, 1.83, -1.6, 1.6, 3.8], "r²SCAN+rVV10": [1.94, 1.94, -2.9, 0.6, 3.0], "optB88-vdW": [1.9, 1.9, -2.4, 1.0, 3.3], "RPBE": [1.33, 1.33, 3.7, 5.9, 7.5], "log10_prefactor": 17.6}], "CH2CHCH2*": [{"step": "CH2CHCH2* → CH2CHCH* + H*", "rev-vdW-DF2": [0.15, 1.32, 1.0, 3.2, 4.8], "r²SCAN+rVV10": [0.07, 1.4, 0.2, 2.6, 4.2], "optB88-vdW": [0.13, 1.33, 1.0, 3.2, 4.8], "RPBE": [0.14, 1.32, 1.0, 3.2, 4.8], "bonds_at_the_saddle": "C–H 1.60 Å", "log10_prefactor": 14.8}], "(Cp)*": [{"step": "(Cp)* → cyclo[CCHCHCHCH]* + H*", "rev-vdW-DF2": [0.04, 1.57, -2.0, 0.7, 2.6], "r²SCAN+rVV10": [0.0, 1.54, -1.6, 1.0, 2.9], "optB88-vdW": [-0.01, 1.61, -2.4, 0.3, 2.3], "RPBE": [-0.03, 1.7, -3.4, -0.5, 1.6], "bonds_at_the_saddle": "C–H 1.53 Å", "log10_prefactor": 14.5}, {"step": "(Cp)* → CHCHCHCHCH*", "rev-vdW-DF2": [0.2, 1.62, -3.2, -0.3, 1.7], "r²SCAN+rVV10": [0.08, 1.6, -3.1, -0.2, 1.8], "optB88-vdW": [0.13, 1.63, -3.4, -0.4, 1.7], "RPBE": [0.31, 1.69, -4.0, -1.0, 1.2], "bonds_at_the_saddle": "C–C 2.15 Å", "log10_prefactor": 13.9}], "CH3*": [{"step": "CH3* → CH2* + H*", "rev-vdW-DF2": [-0.02, 1.44, -1.7, 0.7, 2.4], "r²SCAN+rVV10": [0.0, 1.56, -2.9, -0.3, 1.5], "optB88-vdW": [-0.07, 1.49, -2.2, 0.3, 2.1], "RPBE": [0.02, 1.5, -2.4, 0.2, 1.9], "bonds_at_the_saddle": "C–H 1.63 Å", "log10_prefactor": 13.4}, {"step": "CH3* → CH3(g)", "rev-vdW-DF2": [2.63, 2.63, -11.2, -6.5, -3.3], "r²SCAN+rVV10": [2.53, 2.53, -10.2, -5.7, -2.6], "optB88-vdW": [2.64, 2.64, -11.3, -6.7, -3.4], "RPBE": [2.27, 2.27, -7.3, -3.3, -0.6], "log10_prefactor": 16.6}]}, "the_precursor_alone": {"gases_given_off_less_taken_up_per_nm2": {"H2(g)": 5.0, "Ni(CH2CHCH2)Cp(g)": -2.7, "C2H2(g)": 0.44, "CH3CHCH2(g)": 0.12, "AlCp(g)": 0.06}, "left_on_each_nm2": {"cyclo[CCCHCHCH]*": 2.6, "CHCHCH*": 0.87, "CHCHCHCH*": 0.64, "Al(CH2CHCH2)*": 0.22, "CHCHCC*": 0.12, "CH2CCH*": 0.11}, "one_of_its_routes": "Ni2Al3(s) + Ni(CH2CHCH2)Cp(g) → 3 NiAl(s) + cyclo[CCCHCHCH]* + CHCHCH* + 2 H2(g)", "steps": [{"step": "Ni(CH2CHCH2)Cp(g) → Ni(CH2CHCH2)(Cp)*", "values": "as above"}, {"step": "Ni(CH2CHCH2)(Cp)* → Ni(cyclo[CCHCHCHCH])(CH2CHCH2)* + H*", "values": "as above"}, {"step": "Ni(cyclo[CCHCHCHCH])(CH2CHCH2)* → Ni(CH2CHCH2)* + cyclo[CCHCHCHCH]*", "rev-vdW-DF2": [-0.26, 0.42, 8.8, 9.5, 10.1], "r²SCAN+rVV10": [-0.23, 0.52, 7.8, 8.7, 9.3], "optB88-vdW": [-0.3, 0.34, 9.7, 10.3, 10.7], "RPBE": [-0.46, 0.34, 9.7, 10.2, 10.6], "bonds_at_the_saddle": "Ni–C 3.25 Å", "log10_prefactor": 13.2}, {"step": "cyclo[CCHCHCHCH]* → cyclo[CCCHCHCH]* + H*", "rev-vdW-DF2": [-0.36, 1.36, 0.0, 2.3, 3.9], "r²SCAN+rVV10": [-0.53, 1.3, 0.6, 2.8], "optB88-vdW": [-0.41, 1.38, -0.2, 2.1], "RPBE": [-0.24, 1.52, -1.7, 0.9, 2.7], "bonds_at_the_saddle": "C–H 1.65 Å", "log10_prefactor": 14.2}, {"step": "Ni(CH2CHCH2)* → Ni* + CH2CHCH2*", "rev-vdW-DF2": [0.06, 0.85, 3.9, 6.5], "r²SCAN+rVV10": [0.36, 1.11, 1.1, 3.1, 4.6], "optB88-vdW": [-0.05, 0.74, 5.0, 6.4, 7.3], "RPBE": [0.15, 0.87, 3.6, 6.4], "bonds_at_the_saddle": "Ni–C 3.35 Å", "log10_prefactor": 12.9}, {"step": "CH2CHCH2* → CH2CHCH* + H*", "values": "as above"}, {"step": "CH2CHCH* → CHCHCH* + H*", "rev-vdW-DF2": [-0.25, 1.1, 3.0, 4.8, 6.1], "r²SCAN+rVV10": [-0.31, 1.26, 1.3, 4.9], "optB88-vdW": [-0.31, 1.07, 5.1, 6.3], "RPBE": [-0.08, 1.21, 1.9, 3.9, 5.3], "bonds_at_the_saddle": "C–H 1.71 Å", "log10_prefactor": 14.5}, {"step": "2 H* → H2*", "times": "2", "values": "as above"}, {"step": "H2* → H2(g)", "times": "2", "values": "as above"}, {"step": "Ni* → Ni(s)", "values": "as above"}, {"step": "Ni2Al3(s) → 2 NiAl(s) + Al*", "reaction_energy_eV": {"rev-vdW-DF2": 0.41, "r²SCAN+rVV10": 0.47, "optB88-vdW": 0.44, "RPBE": 0.33}}, {"step": "1/3 Ni(s) + Al* → 1/3 NiAl3(s)", "times": "3", "reaction_energy_eV": {"rev-vdW-DF2": -0.47, "r²SCAN+rVV10": -0.54, "optB88-vdW": -0.41, "RPBE": -0.43}}, {"step": "1/2 NiAl3(s) → 1/2 NiAl(s) + Al*", "times": "2", "reaction_energy_eV": {"rev-vdW-DF2": 0.09, "r²SCAN+rVV10": 0.14, "optB88-vdW": 0.04, "RPBE": 0.05}}]}, "by_thermodynamics": {"about": "Each reactant's most favourable overall reaction by itself or with the film, whatever its rate, among the calculated solids and this network's gases, by rev-vdW-DF2's free energy at 300 °C.", "Ni(CH2CHCH2)Cp": {"reaction": "Ni2Al3(s) + Ni(CH2CHCH2)Cp(g) → 3 NiAl(s) + 11/2 C(s) + 5/2 CH4(g)", "electronic energy, and free energy at 200, 300 and 400 °C with each gas at 1 bar, in eV": {"rev-vdW-DF2": [-5.21, -6.0, -6.15, -6.29], "r²SCAN+rVV10": [-5.39, -6.18, -6.33, -6.47], "optB88-vdW": [-5.21, -6.0, -6.15, -6.29], "RPBE": [-4.42, -5.21, -5.36, -5.5]}, "agreement": "The functionals agree on the sign at 300 °C, where they differ by up to 0.97 eV, or 16% of its mean size."}, "AlH(CH3)2": {"reaction": "AlH(CH3)2(g) → 1/4 Al4C3(s) + H2(g) + 5/4 CH4(g)", "electronic energy, and free energy at 200, 300 and 400 °C with each gas at 1 bar, in eV": {"rev-vdW-DF2": [-1.36, -1.75, -1.82, -1.89], "r²SCAN+rVV10": [-1.48, -1.88, -1.94, -2.01], "optB88-vdW": [-1.33, -1.72, -1.79, -1.85], "RPBE": [-0.99, -1.39, -1.45, -1.52]}, "agreement": "The functionals agree on the sign at 300 °C, where they differ by up to 0.49 eV, or 28% of its mean size."}}, "decomposition_in_the_gas": {"method": "Single points in Gaussian bases in our DFT code, on PBE0-D3(BJ) structures, for the single steps that a search with the learned potential OrbMol-v2 found likeliest. Saddles have transition-state theory's rates, and bonds that break without one a ceiling, from rejoining at every collision. Surfaces, chains and routes of several steps aren't counted, and can be far faster. Against 5 measured rates of silanes' and aluminium alkyls' eliminations at high pressure, the rates were off by a mean factor of 18.1 in ωB97M-V, 19.8 in PBE0-D3(BJ) and 86.0 in r²SCAN-D4. So ωB97M-V missed our pass mark (tenfold, with differences under 50% off and 85% right in sign). No transition metal's rate was checked, nor the slowing at low pressure. These rates aren't in the simulation.", "Ni(CH2CHCH2)Cp": {"fastest_at_400_°C": "Ni(CH2CHCH2)Cp → NiHCp + CH2CCH2", "doubts": ["Some of these results are doubtful; see the notes after them."], "log10 of a ceiling on the calculated channels' forward rate per second at 200, 300 and 400 °C": {"ωB97M-V": [-7.3, -2.6, 0.7], "PBE0-D3(BJ)": [-8.6, -3.6, -0.2], "r²SCAN-D4": [-12.4, -6.8, -2.9], "ωB97M(2)": [-23.1, -15.6, -10.4], "CCSD(T)": [-15.0, -8.9, -4.7]}, "notes_on_the_results": {"doubts": ["The fastest channel, Ni(CH2CHCH2)Cp → NiHCp + CH2CCH2, needs a change of spin, so its real rate may be lower by many powers of ten.", "ωB97M-V's energy of Ni(CH2CHCH2)Cp → NiHCp + CH2CCH2 is 70 kJ/mol below CCSD(T)'s 337 (both electronic), so the main value is unsure.", "The energy of Ni(CH2CHCH2)Cp → NiHCp + CH2CCH2 by ωB97M(2) lies 97 kJ/mol outside the other functionals' 267 to 313 (all electronic). Either side may be wrong."]}}, "AlH(CH3)2": {"fastest_at_400_°C": "AlH(CH3)2 → AlH(CH3) + CH3", "doubts": ["Some of these results are doubtful; see the notes after them."], "log10 of a ceiling on the calculated channels' forward rate per second at 200, 300 and 400 °C": {"ωB97M-V": [-20.9, -14.0, -9.5], "PBE0-D3(BJ)": [-19.9, -12.5, -7.8], "r²SCAN-D4": [-18.8, -11.5, -6.9], "ωB97M(2)": [-21.1, -13.9, -9.3], "CCSD(T)": [-20.2, -13.2, -8.7]}, "notes_on_the_results": {"doubts": ["The splitting of Al2H2(CH3)4 or Al3H3(CH3)6 isn't counted as decomposition. The total lacks their reactions with each other, and the oligomers' own channels."]}}}}, "simulated_growth": {"about": "Simulated every 25 °C. Growth is the metal's atoms a nm² in the last cycle, and counts from 0.15. That deposit may then still be changing, by tenfold or more. What one reactant deposits otherwise is named at about that share, and etching is a net loss of the metal. Such rates assume an endless supply of gas. Self-limited growth needn't be saturated, since the cycle may clear the residues that stop a reactant by itself. A window is where growth is self-limited, the metal's share of the deposit is within 9 at.% of the film's, the precursor doesn't go on depositing with its residues, and no foreign solid is named. One is named only if it's favoured at the end of every dose (in unlimited growth, of the precursor's), among the elements and the incomplete set of compounds, nearly all binary, that were calculated. The face also has to hold over one atom a nm² of each of its foreign elements, even if only in whole ligands, so a solid may be favoured within a window too. Of several, the one that gains most for each of its atoms is named, though another may be more stable. All four functionals put every checked deposition from a halide, a carbonyl or RuO4 too far uphill, by about half of its enthalpy's mean size, so a lack of growth, or etching, may be false even where they agree.", "doubt": "Any metal from the precursor by itself grows at this compound face's rates, though it would soon cover the face, so such growth may be false. The precursor's carbon has no sink in the model's main runs, so any that stays shuts the face, and limits the growth by assumption. A lack of deposition by the precursor alone, or a window's upper end, is therefore no sign that it's stable.", "rev-vdW-DF2": {"°C": [150, 250, 300, 350], "Ni in a cycle": [0, 0, 0, 0, 0, 0, 0], "Ni from the precursor alone, with no sink for its carbon": [0.017, 0, 0, 0, 0, 0, -0.011], "Ni from the precursor alone, if its residues can form solids, and its carbon graphite, with no barrier": [0.017, 0, 0, 0, 0, 0, -0.011], "atoms from AlH(CH3)2 alone, in one dose after a long exposure of the clean face": [820, 5300, 32000, 250000, 980000, 1800000, 2100000], "still_changing_in_the_last_cycle": "125 to 175, 225 and 300 to 325 °C"}, "r²SCAN+rVV10": {"°C": [150, 250, 300, 350], "Ni in a cycle": [0, 0, 0, 0, 0, 0, 0], "Al in a cycle": [6.8], "Ni from the precursor alone, with no sink for its carbon": [0, 0, 0, 0, 0, 0], "Ni from the precursor alone, if its residues can form solids, and its carbon graphite, with no barrier": [0, 0, 0, 0, 0, 0], "atoms from AlH(CH3)2 alone, in one dose after a long exposure of the clean face": [370, 25000, 170000, 740000, 1900000], "still_changing_in_the_last_cycle": "50, 225 and 300 to 325 °C", "at_75_°C_where_the_cycles_give_no_growth": {"most_limiting_step": "Ni(CH2CHCH2)* → Ni* + CH2CHCH2*, in the dose and purge of AlH(CH3)2. Its barrier on the bare face is 1.11 eV. Made ten times faster both ways, it raises the growth a few cycles later from 2.3e-05 to 0.00018, the most of 15 tried that pile up no residue. It makes a bare adatom, which real growth may not need."}}, "optB88-vdW": {"°C": [150, 250, 300, 350], "Ni in a cycle": [0, 0, 0, 0, 0, 0, 0], "Ni from the precursor alone, with no sink for its carbon": [0, 0.013, 0, 0, 0, 0, 0], "Ni from the precursor alone, if its residues can form solids, and its carbon graphite, with no barrier": [0, 0.013, 0, 0, 0, 0, 0], "atoms from AlH(CH3)2 alone, in one dose after a long exposure of the clean face": [130, 1300, 2300, 1700, 22000, 51000, 100000], "still_changing_in_the_last_cycle": "75 to 150 °C", "at_125_°C_where_the_cycles_give_no_growth": {"most_limiting_step": "Ni(Cp)* → Ni* + (Cp)*, in the dose and purge of AlH(CH3)2. Its barrier on the bare face is 1.36 eV. Made ten times faster both ways, it raises the growth a few cycles later from 0.00025 to 0.0021, the most of 18 tried that pile up no residue. It makes a bare adatom, which real growth may not need."}}, "RPBE": {"°C": [150, 250, 300, 350], "Ni in a cycle": [0, 0, 0, 0, 0, 0, 0], "Al in a cycle": [1300, 7600], "Ni from the precursor alone, with no sink for its carbon": [0, 0, 0, 0.0058, 0, 0.0056, -0.0099], "Ni from the precursor alone, if its residues can form solids, and its carbon graphite, with no barrier": [0, 0, 0, 0.0058, 0, 0.012, 0], "atoms from AlH(CH3)2 alone, in one dose after a long exposure of the clean face": [1300, 5100, 3200, 4800, 8400]}}, "one_simulated_cycle": {"about": "Only the largest amounts are given.", "doses": [{"dose": "Ni(CH2CHCH2)Cp", "gases_given_off_less_taken_up": {"Al(CH3)3(g)": 0.26, "CH3(g)": 0.11, "H2(g)": 0.012}, "left_after_its_purge": {"Al(CH3)*": 4.0, "cyclo[CCCHCHCH]*": 3.8, "C*": 1.1}}, {"dose": "AlH(CH3)2", "gases_given_off_less_taken_up": {"Al(CH3)3(g)": 26000, "H2(g)": 20000, "CH3(g)": 1200, "AlH2(CH3)(g)": 3.5, "CH4(g)": 2.1, "C2H2(g)": 0.36}, "left_after_its_purge": {"Al(CH3)*": 4.9, "cyclo[CCCHCHCH]*": 3.8, "C*": 1.1}}]}, "simulated_window_up_to_400_°C": {"rev-vdW-DF2": "none", "r²SCAN+rVV10": "none", "optB88-vdW": "none", "RPBE": "none", "agreement": "No functional has one.", "rev-vdW-DF2, if every adsorbate crowds every other": "none"}}